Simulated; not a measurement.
{"film": "amorphous In–Ga–Zn oxide (In:Ga:Zn = 5:1:6)", "defect": "an oxygen vacancy", "method": "Plane-wave PAW DFT in VASP 6.6.1, with the potentials In_d, Ga_d_GW, Zn, O and H, at 450 eV, in a periodic amorphous cell of about 72 metal atoms, made self-consistent at the one k-point (¼, ¼, ¼). Each run begins with a rough one in PBEsol, which in a charged cell gives a BRMIX warning, as it starts from neutral atoms. Every run is a single point at a structure that r²SCAN relaxed in our DFT code, in a cell that a learned potential had quenched. A defect's structure is a minimum from a search about one site. It needn't be the lowest there, nor its charge the stable one. The cell has one defect for about 100 O, and a uniform background cancels any charge. Its O are matched to the perfect film's by the least movement, which also names any vacant site, and a distance from the defect is from the nearest of that site and its H. r²SCAN and LAK are meta-GGAs, and HSE06 is a screened hybrid. A shift is a core electron's binding energy, as XPS sees it, less its element's mean in the perfect cell. An initial-state shift has no hole, and is that of the depth of r²SCAN's 1s level, for the metals too. A shift with the hole comes from the cost in total energy of taking an electron from one atom's O 1s, In 3d, Ga 2p or Zn 2p shell and out of the cell, while the valence electrons relax, without spin, and the atoms and the other core electrons are held. That cost less the 1s level's depth is set against its mean over eight O, or two atoms of that metal, drawn at random from the perfect cell, and the difference is added to the initial-state shift. A defect's cell is aligned with the perfect one on the levels of the half of the atoms that lie furthest from the defect. The atoms described are any hydroxyl's O, the nearest metal to any H on metal and, where electrons are trapped, the nearby metal or pair of metals whose spheres gain most s electrons in r²SCAN. Beside an H, those must also match the metals that hold the electrons in our DFT code. If that leaves no O or no metal, the most changed one is added, which is that within 4 Å whose 1s level the defect moves most, up or down. In, Ga and Zn count as bonded to O within 2.65, 2.35 and 2.5 Å, and to H within 2.45, 2.2 and 2.25, and H to O within 1.3.", "film's_making": "The film is modelled by 7 cubic, periodic and stoichiometric cells of 162 atoms, with no surface and no hydrogen of their own. A learned potential cooled each from a melt, at 10 K/ps from 1,900 to 700 K, at no pressure. 1 more of this film's cells was dropped for beginning to crystallise. r²SCAN relaxed the cells to zero pressure, though a cube keeps a shear stress of about 1 GPa, and aged them: it put a vacancy (neutral, and +2) or a proton at each O, or a hydride beside each metal atom, relaxed, undid that and relaxed again, and kept any form that was over 0.04 eV lower with no O–O or metal–metal bond. A wider search can still find lower ones. A sputtered or ALD film isn't made so, and its structure may differ.", "known_errors": "An initial-state shift can have the wrong sign beside a defect: in our first 450 or so defects, r²SCAN's hole added 0.4 to 1.0 eV at a hydroxyl, and took 0.3 to 1.0 eV from a metal with trapped electrons, 0.2 ± 0.1 from a hydride's metal and 0.1 ± 0.2 from an O beside a vacancy. Beside a charged defect that was alone, with no free carriers, the shifts would be roughly 0.2 eV higher for each positive charge and lower for each negative one, which can be 100% of them, and that isn't added. The few drawn atoms leave the zero of the shifts with a hole unsure by about 0.04 eV, or 8% of a shift of 0.5 eV. In five defects' cells, a cutoff of 600 eV or four k-points moved r²SCAN's shifts by at most 0.01 eV, or 2% of their mean size. Between gases, such shifts were within about 5% of those of PySCF with all electrons, though each metal had only two or three gases. No larger cell was tried, and no second code has repeated a film.", "lab_check": "Against hydroxyls' measured O 1s shifts in eight crystalline hydroxides and oxyhydroxides, r²SCAN's were 14% (0.16 eV) off on average, mostly too small, which passes our bar of 25%. LAK's and HSE06's were 12% off. In amorphous InGaZnO₄, ZnGa₂O₄ and ZnAl₂O₄, seven separations of O 1s from a metal's line, less the same in that metal's own oxide, were 92% (0.23 eV) off in r²SCAN, which misses that bar, though the sources themselves scatter by 0.1 to 0.3 eV. The shifts of metal–metal bonds in GaSe and InSe had the right sign and were 33% too small, but are too few for a test. No shift at a vacancy or a hydride was checked.", "series": "XPS shifts: oxygen vacancies in amorphous In–Ga–Zn oxide (In:Ga:Zn = 5:1:6)", "cell": {"name": "cell 7, site 139", "atoms_with_no_defect": "In30 Ga6 Zn36 O90", "side_Å": 12.73, "film's_density_g/cm³": 6.14}, "charge": "+2", "metals_about_the_vacant_site_in_the_perfect_film": "InGaZn2", "atoms_within_4_Å_of_the_defect_or_described_below,_by_their_numbers_in_this_cell,_xyz_in_Å": "the vacant site: 0.00 0.00 0.00; O 99: 0.71 0.11 -1.47; Zn 58: 1.60 0.94 0.25; Zn 54: -1.33 0.17 1.80; Ga 30: -0.51 -1.14 -2.06; O 139: 1.92 -0.49 1.55; In 24: 1.09 -2.24 0.58; O 154: -0.62 -1.83 1.81; O 143: -2.20 -0.45 -1.88; O 130: 0.00 -2.72 -1.23; Zn 60: 0.05 1.84 -2.49; O 131: 1.30 2.53 1.27; O 138: -3.09 -0.39 1.01; O 78: -1.93 2.07 1.77; O 145: 3.33 0.81 -0.63; O 86: -0.27 0.42 3.45; Zn 41: 0.90 -1.11 3.23; Zn 50: -3.35 -1.38 -0.62; In 25: 2.97 -0.76 -2.05; O 90: 2.68 -2.48 -0.70; O 118: 1.49 2.99 -1.83; O 129: -1.70 2.69 -2.09; In 23: -2.33 3.16 -0.07", "about_this_form": ["The perfect film here is a lower form of the cell, to which the search for this defect led, though the drawn atoms are the first form's."], "atoms": [{"line": "O 1s of atom 99", "is": "the most changed O within 4 Å", "neighbours_(and_how_many_O_each_metal_has)": "Ga at 1.85 Å (4 O), Zn at 2.10 Å (4 O), Zn at 2.11 Å (4 O), In at 2.48 Å (6 O)", "from_the_defect_Å": 1.64, "in_the_perfect_film": "Ga at 1.81 Å (4 O), Zn at 2.13 Å (4 O), In at 2.18 Å (6 O), In at 2.30 Å (6 O)", "moved_from_there_Å": 1.24, "initial-state_shift_in_r²SCAN_eV": 0.65, "of_which_the_change_from_the_perfect_film_eV": 0.35, "shift_with_the_hole_eV": {"r²SCAN": 0.64, "LAK": 0.68, "HSE06": 0.67}}, {"line": "Zn 2p of atom 58", "is": "the most changed metal within 4 Å", "neighbours": "O at 1.92, 1.94, 1.96 and 2.10 Å; nearest metal Zn at 3.05 Å", "from_the_defect_Å": 1.87, "in_the_perfect_film": "O at 1.90, 1.92, 1.96 and 1.99 Å; nearest metal Zn at 3.07 Å", "moved_from_there_Å": 0.27, "initial-state_shift_in_r²SCAN_eV": 0.27, "of_which_the_change_from_the_perfect_film_eV": 0.4, "shift_with_the_hole_eV": {"r²SCAN": 0.35, "LAK": 0.35, "HSE06": 0.38}}], "other_atoms_within_4_Å": {"columns": "the atom (and its neighbours), its distance from the defect in Å, its initial-state shift in r²SCAN, and the change in that from the perfect film, in eV", "rows": ["Zn 54 (4 O) 2.24 0.53 0.27", "Ga 30 (4 O) 2.41 0.43 0.29", "O 139 (InGaZn2) 2.51 0.27 0.14", "In 24 (5 O, was 6 O) 2.56 0.01 0.09", "O 154 (In3Zn2) 2.65 -0.03 0.25", "O 143 (GaZn3) 2.93 0.42 -0.16", "O 130 (InGaZn2) 2.99 0.81 0.23", "Zn 60 (4 O) 3.10 0.17 -0.18", "O 131 (InZn3) 3.11 0.37 0.00", "O 138 (InZn3) 3.28 -0.15 -0.16", "O 78 (In2Zn2) 3.34 0.02 0.13", "O 145 (InZn3) 3.48 -0.01 -0.13", "O 86 (In2Zn2) 3.49 -0.34 -0.10", "Zn 41 (5 O, was 6 O) 3.53 0.04 -0.27", "Zn 50 (4 O) 3.68 0.00 -0.20", "In 25 (6 O) 3.68 0.05 0.14", "O 90 (In3Zn) 3.72 -0.08 0.07", "O 118 (Zn4) 3.80 0.53 -0.07", "O 129 (InZn3) 3.81 0.27 -0.20", "In 23 (5 O) 3.93 -0.11 -0.27"]}, "initial-state_shifts_in_r²SCAN_of_the_cell's_89_O": {"mean_change_from_the_perfect_film_of_the_13_within_4_Å_eV": 0.03, "greatest_eV": {"here": 0.84, "at_the_same_sites_in_the_perfect_film": 0.79}, "number_over_+0.8_eV": {"here": 3, "at_the_same_sites_in_the_perfect_film": 0}}, "rough_addition_to_the_shifts_beside_the_defect_if_it_were_alone,_with_no_background_or_free_carriers,_as_a_point_charge_in_the_film's_calculated_static_permittivity_eV": 0.39, "mean_seconds_for_one_hole_on_16_vCPUs,_with_the_last_two_starting_from_r²SCAN's_orbitals": {"the start in PBEsol": 256, "r²SCAN": 478, "LAK": 566, "HSE06": 2820}, "run_times": ["r²SCAN ground state, with core levels and field gradients, in VASP, 2 runs (161 to 162 atoms): 534 to 661 s each on 16 vCPUs (AMD EPYC).", "single points with a core hole in r²SCAN, then LAK, then HSE06, in VASP, 2 runs (161 atoms): 3,862 to 4,381 s each on 16 vCPUs (AMD EPYC, Intel Xeon).", "LAK ground state, with core levels and field gradients, in VASP (161 atoms): 890 s on 16 vCPUs (AMD EPYC).", "HSE06 ground state, with core levels and field gradients, in VASP (161 atoms): 2,212 s on 16 vCPUs (AMD EPYC)."]}